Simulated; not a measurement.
{"formula": "C13H9Cl2N5OS2", "space_group": "P-1", "property": "band gap", "method": {"name": "HSE06, without phonons or spin–orbit coupling, but for the values that name the coupling", "program": "dft", "known_error": ""}, "notes": ["Coordinates of k are in the reciprocal axes of the conventional cell."], "values": {"band_gap_eV": 3.87, "gap_type": "direct", "valence_top_at": "zone-boundary point k = (0.5, 0, 0)", "conduction_bottom_at": "zone-boundary point k = (0.5, 0, 0)", "least_direct_gap_eV": 3.87, "band_gap_with_spin_orbit_eV": 3.87}, "structure": {"cell": {"a": 7.01, "b": 11.388, "c": 11.369, "alpha": 115.74, "beta": 96.7, "gamma": 105.89}, "sites": [["C", "2i", -0.0155, 0.1364, 0.2183], ["C", "2i", 0.0886, 0.3832, 0.7227], ["C", "2i", 0.119, 0.3806, 0.8443], ["C", "2i", 0.1243, 0.0613, 0.2287], ["C", "2i", 0.144, 0.3291, 0.1669], ["C", "2i", 0.1863, 0.5018, 0.7143], ["C", "2i", 0.2527, 0.5004, 0.9596], ["C", "2i", 0.3015, 0.4866, 0.3671], ["C", "2i", 0.3205, 0.6202, 0.8312], ["C", "2i", 0.3584, 0.6219, 0.956], ["C", "2i", 0.3703, 0.9718, 0.2835], ["C", "2i", 0.4809, 0.7519, 0.2155], ["C", "2i", 0.4881, 0.2573, 0.9186], ["H", "2i", 0.0409, 0.2867, 0.8483], ["H", "2i", 0.1144, 0.8603, 0.7139], ["H", "2i", 0.1107, 0.9194, 0.8861], ["H", "2i", 0.0832, 0.2647, 0.0582], ["H", "2i", 0.1592, 0.5012, 0.6184], ["H", "2i", 0.2787, 0.4983, 0.0546], ["H", "2i", 0.323, 0.6963, 0.2083], ["H", "2i", 0.3994, 0.5857, 0.4536], ["H", "2i", 0.4207, 0.2935, 0.7505], ["O", "2i", 0.3385, 0.1743, 0.9202], ["N", "2i", 0.1005, 0.2788, 0.2515], ["N", "2i", 0.1268, 0.9517, 0.125], ["N", "2i", 0.2023, 0.3786, 0.3813], ["N", "2i", 0.266, 0.8997, 0.1551], ["N", "2i", 0.2701, 0.4617, 0.237], ["S", "2i", 0.2992, 0.1109, 0.3783], ["S", "2i", 0.4405, 0.0705, 0.6496], ["Cl", "2i", 0.0768, 0.7664, 0.4225], ["Cl", "2i", 0.4309, 0.7667, 0.816]], "relaxed_in": "r²SCAN+rVV10", "starting_structure": "a measured one from the Crystallography Open Database"}, "ground_state": {"method": "r²SCAN+rVV10", "program": "dft", "energy_above_hull_meV_per_atom": 358, "band_gap_eV": 2.98, "magnetic_order": "none"}, "notes_on_the_results": {"notes": ["The valence bands are as high at the zone-boundary point k = (0, 0.5, 0), to within 0.01 eV.", "Spin–orbit coupling doesn't change the gap in r²SCAN on this structure, and so is taken not to change HSE06's.", "The remaining notes are on the crystal's structure and ground state.", "Its volume ends 6% smaller than in the measured structure from which it began. The calculation leaves out thermal and zero-point expansion."]}, "run_times": {"this_property": ["HSE06 single point with band energies (64 atoms, 12 k-points, bands at 4 k-points): 60 s on 32 vCPUs (Intel Xeon).", "r²SCAN single point, 2 runs (64 atoms): 18 s (12 k-points) and 55 s (60 k-points) on 16 vCPUs (Intel Xeon).", "r²SCAN single point with band energies, 2 runs (64 atoms, 12 k-points): 40 s (bands at 53 k-points) and 1.8 min (bands at 96 k-points) on 16 vCPUs (Intel Xeon).", "r²SCAN+SOC single point with band energies (64 atoms, 12 k-points, with a search for the band edges over many further k-points): 50 s on 16 vCPUs (Intel Xeon).", "Together these used 1.7 vCPU-hours.", "Of these, the runs added for a study of the band edges with spin–orbit coupling (methods run: r²SCAN, r²SCAN+SOC) used 71 vCPU-minutes.", "A calculation may also rest on runs that weren't added for it."]}}